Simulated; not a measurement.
{"material": "amorphous SiO₂/largely crystalline HfO₂ with an oxide layer of In", "family": "dipole layers between amorphous silica and largely crystalline hafnia", "design": {"dopant": "In", "codopant": null, "share": 50}, "added_cations_1e14_per_cm2": {"In": 7.26}, "method": "Learned potentials made this structure. NEP89 quenched the two films, and PET-MAD relaxed them, and then, with every mass set to 25 u, melted the middle of the stack at 5000 K, held it at 3200 K for 4.5 ps, cooled it to 1400 K in 9 ps and then to 100 K, and relaxed it. r²SCAN at 500 eV (PAW, Γ point, dipole correction) then relaxed it for up to 12 steps, towards 0.12 eV/Å. Atoms tagged 0 stayed where the potentials put them, and those tagged 2 moved as one body. The undoped stacks' and crystalline oxides' values were calculated beforehand in the DFT code, with the same PAW files. A threshold shift is the vacuum step of a blank, which is the same stack with a layer of HfO₂, less this stack's.", "check_against_measurements": "This method missed its check: for six elements, differences between mean shifts were 0.32 V off, where 0.25 was allowed and predicting no change gives 0.44. That supports a large change's direction, and not its size. The other quantities are unchecked. No measured shift was compared for In.", "limits": "There is no silicon channel, gate metal or fixed charge, and the layer was put at the interface by hand. The potentials have no explicit long-range electrostatics. PET-MAD's energies favour large dipoles more than r²SCAN's do, so it probably exaggerates differences between layers. The slab's free faces can set its gap. The melt's height is fixed by an assumed volume for each oxide, which the added thickness mostly repeats.", "note": "This is one small glass. Its step scatters from glass to glass by 0.6 to 1.2 V, depending on the layer, so only the mean of many is a prediction. A state's shares are as the DFT code divides it among the atoms, and another division would give other shares.", "zero_of_the_shifts": "The blank only adds HfO₂ to HfO₂, which should shift nothing, yet its vacuum step lies 0.26 ± 0.05 V from that of the stack with no layer, for an unknown cause. So the zero of these shifts is unsure by about that much, and those from the blank were mostly more negative than the measured ones. This layer's mean shift is negative from the blank and positive from the stack with no layer, so the calculation doesn't show which way it moves a threshold.", "threshold_shift_of_all_cells_V": {"mean": -0.026, "standard_error": 0.066, "cells": 124, "mean_from_the_stack_with_no_layer": 0.25}, "r2SCAN": {"vacuum_step_hafnia_less_silica_eV": -0.685, "slab_gap_eV": 3.104, "highest_filled_state_shares": {"Si": 0.0, "O": 0.95, "Hf": 0.05, "In": 0.0}, "lowest_empty_state_shares": {"Si": 0.04, "O": 0.56, "Hf": 0.1, "In": 0.31}, "threshold_shift_V": -1.29, "largest_force_left_eV_per_angstrom": 0.588, "dopants": {"In": {"effective_coordination_number": 4.75, "oxygen_bond_angstrom": 2.112, "share_of_its_oxygens_on_Si": 0.55, "share_of_its_oxygens_on_Hf": 0.55}}, "Si_O_Si_bridges": 41, "oxygens_on_one_Si": 14, "O_O_bonds": 0}, "structure_from_the_learned_potentials": {"cell_angstrom": [10.5, 10.5, 29.0], "elements": "Si Si O O O Si O Si Si O O Si O O Si O O O O O O Si O O Si Si Si Si O O O Si O O O O Si O Si O O O O O Si O O O Si O O Si O Si O O Si O O O Si O Si O O O O O Si O Si O O O O Hf O Hf O Hf O O Hf O Hf Hf O O Hf O O O Hf O Hf O Hf O O O Hf O Hf O Hf Hf O Hf O O O O O O O O O O O O Hf O O O O Hf Hf O O Hf O O O Hf Hf Hf O Hf O O Hf O O O In O O In In O O O In O O O In In O In O O In O", "tags": "01101100010001111011011010111101100111011111110010010011101000001100010021211111222212222112121221111122111221211121212122121212122221222111221111111111111111111111", "positions_angstrom": [[5.265, 9.789, 6.268], [7.385, 5.885, 9.281], [9.98, 6.679, 12.067], [4.364, 3.748, 6.673], [8.413, 5.327, 10.399], [10.131, 5.22, 12.708], [2.082, 4.79, 7.323], [4.171, 7.804, 8.281], [0.012, 1.104, 6.995], [4.474, 9.205, 14.188], [4.382, 6.175, 8.001], [0.307, 8.926, 6.003], [2.952, 1.602, 7.478], [0.566, 1.963, 17.91], [9.523, 8.087, 11.429], [6.802, 4.462, 15.336], [5.89, 7.06, 12.834], [5.263, 8.869, 7.645], [8.346, 2.847, 9.535], [0.011, 9.191, 12.034], [6.665, 4.502, 8.793], [4.138, 9.269, 12.605], [1.784, 2.958, 9.249], [0.81, 10.486, 6.106], [10.32, 0.278, 12.446], [8.231, 9.89, 6.24], [3.172, 6.981, 10.986], [6.492, 7.879, 11.518], [4.113, 5.711, 11.557], [1.099, 1.102, 11.849], [0.596, 0.721, 8.493], [9.277, 7.396, 15.654], [1.138, 4.954, 13.296], [3.448, 6.298, 5.632], [4.139, 8.991, 5.342], [7.963, 8.388, 11.866], [2.66, 1.235, 11.554], [6.271, 2.414, 10.967], [2.056, 1.378, 8.811], [4.06, 5.437, 14.199], [9.459, 8.136, 9.81], [10.398, 6.434, 15.057], [6.492, 7.014, 10.12], [3.158, 2.734, 11.816], [9.347, 4.061, 10.004], [3.545, 0.25, 12.468], [1.498, 8.148, 5.212], [10.365, 4.466, 8.8], [7.367, 4.134, 13.867], [6.758, 9.815, 5.581], [2.825, 8.132, 7.423], [6.622, 2.979, 9.507], [8.307, 6.558, 8.092], [2.994, 7.885, 5.815], [3.877, 7.902, 9.848], [2.867, 0.7, 10.006], [5.026, 5.65, 12.914], [8.932, 0.849, 6.632], [1.894, 6.154, 10.522], [9.318, 9.075, 5.314], [3.603, 5.219, 6.893], [0.397, 2.699, 6.884], [4.455, 2.186, 7.279], [5.073, 0.924, 6.442], [5.673, 7.635, 16.349], [10.28, 4.059, 11.394], [5.297, 2.321, 8.678], [10.45, 8.149, 7.422], [1.056, 3.74, 7.993], [5.509, 9.2, 11.649], [9.045, 8.014, 8.251], [8.076, 9.159, 7.673], [2.172, 5.605, 23.728], [0.782, 7.428, 18.654], [9.168, 5.605, 23.725], [9.384, 8.437, 18.442], [7.07, 0.077, 14.052], [2.058, 8.79, 17.731], [8.982, 1.792, 16.296], [7.386, 0.53, 19.666], [9.161, 2.796, 23.784], [2.166, 0.355, 23.734], [0.419, 1.647, 23.362], [0.422, 0.393, 21.779], [9.155, 2.974, 18.006], [9.174, 9.484, 22.265], [9.172, 0.356, 23.736], [0.418, 3.12, 21.976], [3.92, 6.895, 23.36], [3.923, 9.704, 18.036], [7.584, 4.386, 18.118], [5.669, 8.045, 23.788], [7.488, 5.669, 19.764], [5.665, 0.355, 23.721], [7.043, 1.372, 15.644], [7.427, 0.388, 21.778], [2.17, 4.233, 22.257], [9.185, 4.42, 20.157], [5.864, 4.414, 20.155], [1.968, 4.542, 19.89], [5.687, 3.216, 18.6], [5.685, 9.658, 20.006], [9.165, 4.23, 22.259], [7.406, 5.641, 21.778], [0.277, 5.684, 19.622], [3.833, 0.654, 19.671], [2.144, 1.825, 19.889], [5.662, 4.235, 22.261], [2.172, 2.797, 23.785], [9.062, 6.971, 19.807], [2.17, 8.047, 23.786], [2.16, 9.765, 19.987], [7.052, 1.87, 17.848], [5.027, 1.974, 15.378], [7.424, 8.366, 21.976], [7.464, 2.526, 13.906], [5.665, 5.603, 23.739], [9.232, 9.743, 20.152], [3.908, 0.386, 21.773], [5.646, 1.653, 19.982], [5.67, 9.476, 22.257], [5.662, 2.795, 23.785], [0.135, 4.458, 17.989], [3.921, 8.362, 21.968], [10.284, 0.478, 14.018], [3.914, 1.646, 23.354], [2.02, 3.309, 18.284], [3.917, 3.109, 21.96], [6.362, 7.009, 18.815], [7.419, 6.894, 23.362], [0.422, 8.366, 21.966], [0.424, 5.642, 21.773], [7.412, 3.115, 21.966], [0.469, 0.667, 19.694], [0.422, 6.899, 23.356], [2.171, 9.483, 22.259], [3.924, 5.638, 21.776], [5.803, 8.78, 18.046], [8.056, 7.467, 14.618], [2.075, 10.333, 16.236], [7.415, 1.649, 23.356], [9.175, 8.045, 23.788], [2.489, 7.429, 16.456], [5.981, 10.217, 16.371], [6.462, 8.689, 14.727], [9.054, 0.803, 11.613], [6.179, 4.531, 12.819], [4.0, 0.154, 15.745], [1.815, 5.846, 15.322], [2.404, 4.075, 16.318], [9.098, 1.733, 19.576], [3.879, 2.268, 18.158], [4.367, 3.898, 15.586], [5.017, 4.668, 17.357], [9.809, 8.828, 16.242], [8.631, 6.876, 17.107], [0.054, 0.369, 16.002], [7.238, 1.202, 12.276], [8.8, 4.74, 13.47], [2.02, 4.299, 11.403], [3.113, 8.062, 12.216], [0.307, 9.943, 18.097], [6.688, 5.921, 16.802], [7.647, 9.587, 18.2]]}, "structure_after_r2SCAN": {"cell_angstrom": [10.5, 10.5, 29.0], "elements": "Si Si O O O Si O Si Si O O Si O O Si O O O O O O Si O O Si Si Si Si O O O Si O O O O Si O Si O O O O O Si O O O Si O O Si O Si O O Si O O O Si O Si O O O O O Si O Si O O O O Hf O Hf O Hf O O Hf O Hf Hf O O Hf O O O Hf O Hf O Hf O O O Hf O Hf O Hf Hf O Hf O O O O O O O O O O O O Hf O O O O Hf Hf O O Hf O O O Hf Hf Hf O Hf O O Hf O O O In O O In In O O O In O O O In In O In O O In O", "tags": "01101100010001111011011010111101100111011111110010010011101000001100010021211111222212222112121221111122111221211121212122121212122221222111221111111111111111111111", "positions_angstrom": [[5.265, 9.789, 6.268], [7.402, 5.871, 9.272], [10.038, 6.657, 12.068], [4.364, 3.748, 6.673], [8.425, 5.349, 10.4], [10.218, 5.33, 12.961], [2.082, 4.79, 7.323], [4.171, 7.804, 8.281], [0.012, 1.104, 6.995], [4.546, 9.138, 14.152], [4.382, 6.175, 8.001], [0.307, 8.926, 6.003], [2.952, 1.602, 7.478], [0.74, 1.704, 17.778], [9.575, 8.047, 11.408], [6.767, 4.352, 15.133], [5.974, 6.974, 12.782], [5.263, 8.869, 7.645], [8.358, 2.876, 9.552], [0.09, 9.149, 11.971], [6.665, 4.502, 8.793], [4.172, 9.215, 12.584], [1.795, 2.957, 9.24], [0.81, 10.486, 6.106], [10.38, 0.23, 12.378], [8.231, 9.89, 6.24], [3.208, 6.935, 10.956], [6.538, 7.839, 11.474], [4.214, 5.692, 11.435], [1.164, 1.085, 11.855], [0.596, 0.721, 8.493], [9.417, 7.217, 15.426], [1.272, 4.84, 13.242], [3.448, 6.298, 5.632], [4.139, 8.991, 5.342], [8.005, 8.365, 11.806], [2.724, 1.212, 11.537], [6.293, 2.296, 10.916], [2.056, 1.378, 8.811], [4.148, 5.292, 14.062], [9.495, 8.113, 9.792], [10.465, 6.202, 14.675], [6.497, 7.014, 10.065], [3.201, 2.721, 11.771], [9.377, 4.079, 10.053], [3.601, 0.202, 12.431], [1.498, 8.148, 5.212], [10.365, 4.466, 8.8], [7.406, 3.992, 13.701], [6.758, 9.815, 5.581], [2.825, 8.132, 7.423], [6.643, 2.966, 9.499], [8.307, 6.558, 8.092], [2.994, 7.885, 5.815], [3.875, 7.917, 9.838], [2.882, 0.684, 9.982], [5.109, 5.55, 12.781], [8.932, 0.849, 6.632], [1.932, 6.114, 10.499], [9.318, 9.075, 5.314], [3.603, 5.219, 6.893], [0.397, 2.699, 6.884], [4.455, 2.186, 7.279], [5.073, 0.924, 6.442], [5.827, 7.395, 16.204], [10.309, 4.057, 11.407], [5.297, 2.321, 8.678], [10.45, 8.149, 7.422], [1.056, 3.74, 7.993], [5.548, 9.145, 11.63], [9.045, 8.014, 8.251], [8.076, 9.159, 7.673], [2.37, 5.283, 23.564], [0.98, 7.156, 18.509], [9.365, 5.283, 23.56], [9.576, 8.142, 18.279], [7.184, -0.102, 13.924], [2.217, 8.528, 17.55], [9.156, 1.599, 16.177], [7.585, 0.249, 19.513], [9.359, 2.473, 23.62], [2.364, 0.032, 23.57], [0.616, 1.324, 23.198], [0.62, 0.071, 21.614], [9.347, 2.732, 17.926], [9.372, 9.162, 22.1], [9.37, 0.034, 23.572], [0.616, 2.797, 21.812], [4.118, 6.573, 23.196], [4.098, 9.404, 17.884], [7.763, 4.129, 17.921], [5.867, 7.722, 23.623], [7.674, 5.365, 19.61], [5.863, 0.032, 23.556], [7.236, 1.168, 15.502], [7.625, 0.065, 21.614], [2.368, 3.91, 22.093], [9.375, 4.105, 19.964], [6.07, 4.096, 19.989], [2.172, 4.247, 19.715], [5.85, 2.914, 18.434], [5.889, 9.361, 19.843], [9.363, 3.908, 22.094], [7.603, 5.319, 21.614], [0.486, 5.405, 19.462], [4.009, 0.353, 19.527], [2.342, 1.535, 19.728], [5.86, 3.912, 22.097], [2.37, 2.475, 23.621], [9.257, 6.652, 19.6], [2.368, 7.725, 23.622], [2.342, 9.47, 19.825], [7.268, 1.61, 17.752], [5.245, 1.819, 15.308], [7.622, 8.043, 21.811], [7.542, 2.388, 13.775], [5.863, 5.28, 23.575], [9.426, 9.425, 19.99], [4.105, 0.063, 21.609], [5.812, 1.354, 19.821], [5.868, 9.154, 22.093], [5.86, 2.473, 23.621], [0.337, 4.209, 17.822], [4.118, 8.039, 21.803], [10.294, 0.38, 13.955], [4.112, 1.323, 23.19], [2.213, 3.033, 18.11], [4.114, 2.787, 21.796], [6.578, 6.743, 18.662], [7.617, 6.572, 23.198], [0.62, 8.043, 21.801], [0.622, 5.32, 21.609], [7.61, 2.793, 21.802], [0.66, 0.383, 19.557], [0.62, 6.576, 23.192], [2.369, 9.161, 22.095], [4.122, 5.316, 21.612], [6.003, 8.526, 17.899], [8.225, 7.455, 14.415], [2.24, 10.128, 16.127], [7.613, 1.326, 23.192], [9.372, 7.723, 23.624], [2.612, 7.166, 16.26], [6.166, 10.022, 16.279], [6.52, 8.512, 14.592], [9.134, 0.754, 11.517], [6.261, 4.433, 12.621], [4.176, 0.071, 15.768], [2.007, 5.601, 15.133], [2.573, 3.823, 16.157], [9.298, 1.432, 19.458], [4.052, 1.92, 17.947], [4.551, 3.744, 15.443], [5.152, 4.421, 17.278], [10.142, 8.522, 16.068], [8.811, 6.627, 16.851], [0.228, 0.158, 15.896], [7.284, 1.03, 12.149], [8.832, 4.639, 13.425], [1.947, 4.215, 11.313], [3.162, 7.992, 12.212], [0.473, 9.676, 17.952], [6.839, 5.685, 16.697], [7.859, 9.311, 18.028]]}, "run_times": ["melt and quench of 2 cells with the learned potential PET-MAD, 64 runs (164 atoms): 2,241 to 4,167 s each on 4 vCPUs (AMD EPYC, Intel Xeon).", "r²SCAN relaxation, 127 runs (164 atoms): 98 to 1,196 s each on 16 vCPUs (AMD EPYC, Intel Xeon).", "HSE06 single point, 4 runs (164 atoms): 420 to 508 s each on 16 vCPUs (AMD EPYC)."]}